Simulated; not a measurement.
{"formula": "In2O3", "crystal": "In2O3", "space_group": "Ia-3", "property": "how much a point defect lowers the lattice thermal conductivity", "of": {"defect": "Co on In's site", "site": "8a (0, 0, 0)", "charge": 1, "unpaired_electrons": 1, "guest's_distance_from_that_site_in_r²SCAN_Å": 0.0, "masses_amu": {"Co": 58.9, "In": 114.8}, "1e20_per_cm3_as_percent_of_the_atoms": 0.13}, "series": ["Defects on In's site in In2O3, at a charge of +1, as scatterers of heat", "Co on In's site in In2O3, at each charge, as a scatterer of heat", "Co on In's site in different crystals, at a charge of +1, as a scatterer of heat"], "method": {"programs": "VASP 6.6.1 for the forces, phono3py 4.13 for three-phonon scattering and the Boltzmann equation, FourPhonon 1.3 for four-phonon scattering, and our own scripts for the sum over the three lowest branches, isotope scattering (by Tamura's formula), relaxations, force constants and T-matrix", "steps": ["The defect's spin and starting structure were taken from a separate search of ours in VASP, among several structures.", "It was relaxed in r²SCAN in supercells of 80 and 160 sites, and from r²SCAN's structure in HSE06 and in PBEsol in 80, each at that method's own lattice constants, in a uniform background charge, with its spin held. Its distances and stretching constants are given for the large supercell in r²SCAN, and for the small one in the other two. ", "In each of those, force constants were calculated for the guest and its first neighbours, and for any far-moved or spin-bearing atoms and their neighbours, by moves of ±0.02 Å, with symmetry used for equivalent atoms. In r²SCAN's small supercell that was done for the nearest 13 atoms, out to about the second neighbours, and every method takes the outer ones' part from there. HSE06 and PBEsol take the change from the small supercell to the large one from r²SCAN. Further out, to about 9 Å, the change in the force constants comes from the defect's strain and the pure crystal's third-order constants.", "Each phonon's rate of scattering is the T-matrix's, which holds to all orders for one defect in an endless crystal (after Mingo and others, 2010). It's averaged over the defect's orientations, multiplied by the concentration, and added to the phonon's other rates. A rate that is given for a frequency is a weighted mean over the phonons within about 12% of it, each scaled to it as the fourth power (or within about 20% and as the square, for the pure crystal's). So near a sharp resonance it can be far from the rate at that very frequency. Mass and bonds interfere, so their separate parts don't add up to the whole. A resonance here is a frequency at which one scattering channel's phase shift rises through an odd multiple of π/2, where that channel scatters as strongly as it can. It may be sharp or very broad, and is counted only if the shift goes on by at least 0.1π before it falls back. The shifts are found with the crystal's spectrum smoothed over about 0.2% of its highest frequency, so a resonance that needs a sharper feature of that spectrum, such as a flat band's edge, isn't counted. In 200 tests on coarser grids of frequencies and wavevectors, 96% gave the same result within 3%. In the others the lowest resonance moved by up to 60%, or was found on only one grid.", "The pure crystal was relaxed in each method, at 0 K and with no thermal expansion. HSE06's was relaxed in r²SCAN with the hybrid's change in the forces and stress added, as found in a supercell of 80 atoms.", "Its harmonic force constants come from moving each atom by ±0.02 Å, in r²SCAN in a supercell of 160 atoms. HSE06's and PBEsol's are those, plus the method's own difference from r²SCAN in 80 atoms. Each supercell has one k-point, away from Γ, and a cutoff of 420 eV. The dipoles' long-range part has VASP's Born charges in PBEsol, and the electronic permittivity in r²SCAN from our DFT code. It's multiplied by 1.06 in HSE06 and 0.88 in PBEsol, as fitted to their distant force constants.", "Its third- and fourth-order constants were fitted to the forces in small, randomly shaken supercells, in r²SCAN and in PBEsol. HSE06 has no fit of its own. It takes r²SCAN's, with the third order multiplied by 1.03, the ratio of the two methods' cubic forces in one shaken supercell.", "The conductivity is the lattice's alone, with three-phonon, four-phonon and natural isotope scattering, and is a mean over directions unless one is named. Relaxation times were summed over a mesh of 343 wavevectors, except in the three lowest branches, which our own script summed over 6,000 distinct ones that crowd towards Γ. There the three- and four-phonon rates are interpolated, with the three-phonon ones near Γ calculated on meshes two and four times as fine. For longer waves than were calculated, both are taken to fall as the square of the frequency. What the full solution of the Boltzmann equation adds to the relaxation times' result was taken from a mesh of 125 wavevectors, and the tunnelling between branches was added."], "known_error": "This method missed our pass mark against measurements at 300 K. For 11 impurities that give few free carriers, r²SCAN's added thermal resistivity is typically off by a factor of 1.6, either way, where the mark was 1.5. The worst three are off by 2.5 to 3, and the conductivity itself typically by 22%. Of 21 pairs of their samples that differ clearly, 15 are in the right order. A twelfth impurity gave no result. No oxide is in that check. It's much worse for dopants that give free carriers. For five in Si, 3C-SiC and GaN, the measured added resistivity is typically four times r²SCAN's, and can be far more, probably because the carriers' own scattering is left out. So these values aren't those of a crystal with that many free carriers. The change in the force constants is cut off beyond the nearest atoms, in every method alike. Against r²SCAN's own forces for a frozen sound wave, on ten dopants, that put the bonds' part of the scattering off by about 10% in the middle of the acoustic band, and by a typical factor of 1.5 (2.7 at worst) at the lowest frequencies tested, either way. Against published calculations of 12 defects, r²SCAN's added resistivity is within 40% for nine. For three shallow dopants it's about two to four times smaller than theirs, which we haven't explained."}, "results": {"r²SCAN": {"mean_conductivity_at_300_K_without_free_carriers_W_per_m_K": {"pure": 12.9, "1e17 per cm³": 12.9, "1e18 per cm³": 12.9, "1e19 per cm³": 12.8, "1e20 per cm³": 12.1, "1e21 per cm³": 8.98}, "defects_per_cm3_that_lower_it_by": {"a tenth": 1.7e+20, "half": "over 1e21"}, "with_1e20_defects_per_cm3": {"fall_at_300_K_percent": 6.4, "added_thermal_resistivity_at_300_K_m_K_per_kW": 5.3, "conductivity_at_300_K_with_part_of_the_scattering_W_per_m_K": {"the change of mass alone": 12.6, "the change of the bonds alone": 12.2}, "other_conductivities_W_per_m_K": {"at 200 K": {"pure": 22.4, "with_defects": 20.0}, "at 400 K": {"pure": 9.29, "with_defects": 8.87}, "at 600 K": {"pure": 6.12, "with_defects": 5.95}, "with boundaries that limit free paths to 20 nm, at 300 K": {"pure": 3.85, "with_defects": 3.59}, "with boundaries that limit free paths to 100 nm, at 300 K": {"pure": 6.41, "with_defects": 5.92}, "with boundaries that limit free paths to 1000 nm, at 300 K": {"pure": 10.1, "with_defects": 9.41}}, "below_which_half_of_the_heat_is_carried_by_relaxation_times_at_300_K": {"frequency_THz": {"pure": 1.6}, "free_path_nm": {"pure": 140}}, "mean_scattering_rates_of_phonons_at_300_K_per_ns": {"0.5 THz": {"by_the_defects": 0.012, "by_their_mass_alone": 0.0037, "by_their_bonds_alone": 0.0083, "in_the_pure_crystal": 4.0}, "1 THz": {"by_the_defects": 0.18, "by_their_mass_alone": 0.056, "by_their_bonds_alone": 0.12, "in_the_pure_crystal": 14}, "1.5 THz": {"by_the_defects": 0.89, "by_their_mass_alone": 0.29, "by_their_bonds_alone": 0.61, "in_the_pure_crystal": 30}, "2 THz": {"by_the_defects": 3.0, "by_their_mass_alone": 0.97, "by_their_bonds_alone": 2.3, "in_the_pure_crystal": 52}, "3 THz": {"by_the_defects": 28, "by_their_mass_alone": 9.7, "by_their_bonds_alone": 24, "in_the_pure_crystal": 110}, "4 THz": {"by_the_defects": 50, "by_their_mass_alone": 22, "by_their_bonds_alone": 47, "in_the_pure_crystal": 190}}}, "lowest_resonance": {"frequency_THz": 4.0}, "the_guest's_neighbours": [{"to": "6 O", "distance_Å": 1.95, "stretching_constant_eV_per_Å2": 3.5}], "In's_neighbours_in_the_pure_crystal": [{"to": "6 O", "distance_Å": 2.19, "stretching_constant_eV_per_Å2": 4.3}], "principal_stiffnesses_against_moving_that_atom_alone_eV_per_Å2": {"Co": [18.4, 25.5, 25.5], "In in the pure crystal": [10.5, 19.1, 19.1]}}, "HSE06": {"mean_conductivity_at_300_K_without_free_carriers_W_per_m_K": {"pure": 12.3, "1e17 per cm³": 12.3, "1e18 per cm³": 12.3, "1e19 per cm³": 12.2, "1e20 per cm³": 11.6, "1e21 per cm³": 8.7}, "defects_per_cm3_that_lower_it_by": {"a tenth": 1.9e+20, "half": "over 1e21"}, "with_1e20_defects_per_cm3": {"fall_at_300_K_percent": 5.9, "added_thermal_resistivity_at_300_K_m_K_per_kW": 5.1, "conductivity_at_300_K_with_part_of_the_scattering_W_per_m_K": {"the change of mass alone": 12.0, "the change of the bonds alone": 11.7}, "other_conductivities_W_per_m_K": {"at 200 K": {"pure": 21.1, "with_defects": 19.0}, "at 400 K": {"pure": 8.93, "with_defects": 8.55}, "at 600 K": {"pure": 5.99, "with_defects": 5.84}, "with boundaries that limit free paths to 20 nm, at 300 K": {"pure": 3.85, "with_defects": 3.61}, "with boundaries that limit free paths to 100 nm, at 300 K": {"pure": 6.29, "with_defects": 5.84}, "with boundaries that limit free paths to 1000 nm, at 300 K": {"pure": 9.77, "with_defects": 9.12}}, "below_which_half_of_the_heat_is_carried_by_relaxation_times_at_300_K": {"frequency_THz": {"pure": 1.6}, "free_path_nm": {"pure": 130}}, "mean_scattering_rates_of_phonons_at_300_K_per_ns": {"0.5 THz": {"by_the_defects": 0.012, "by_their_mass_alone": 0.0034, "by_their_bonds_alone": 0.0083, "in_the_pure_crystal": 4.2}, "1 THz": {"by_the_defects": 0.18, "by_their_mass_alone": 0.053, "by_their_bonds_alone": 0.12, "in_the_pure_crystal": 14}, "1.5 THz": {"by_the_defects": 0.88, "by_their_mass_alone": 0.27, "by_their_bonds_alone": 0.62, "in_the_pure_crystal": 32}, "2 THz": {"by_the_defects": 3.0, "by_their_mass_alone": 0.9, "by_their_bonds_alone": 2.3, "in_the_pure_crystal": 55}, "3 THz": {"by_the_defects": 27, "by_their_mass_alone": 9.0, "by_their_bonds_alone": 23, "in_the_pure_crystal": 120}, "4 THz": {"by_the_defects": 51, "by_their_mass_alone": 22, "by_their_bonds_alone": 49, "in_the_pure_crystal": 210}}}, "lowest_resonance": {"frequency_THz": 4.7}, "the_guest's_neighbours": [{"to": "6 O", "distance_Å": 1.94, "stretching_constant_eV_per_Å2": 3.6}], "In's_neighbours_in_the_pure_crystal": [{"to": "6 O", "distance_Å": 2.18, "stretching_constant_eV_per_Å2": 4.2}], "principal_stiffnesses_against_moving_that_atom_alone_eV_per_Å2": {"Co": [20.1, 26.9, 26.9], "In in the pure crystal": [10.6, 19.2, 19.2]}}, "PBEsol": {"mean_conductivity_at_300_K_without_free_carriers_W_per_m_K": {"pure": 12.2, "1e17 per cm³": 12.2, "1e18 per cm³": 12.2, "1e19 per cm³": 12.1, "1e20 per cm³": 11.4, "1e21 per cm³": 8.57}, "defects_per_cm3_that_lower_it_by": {"a tenth": 1.7e+20, "half": "over 1e21"}, "with_1e20_defects_per_cm3": {"fall_at_300_K_percent": 6.4, "added_thermal_resistivity_at_300_K_m_K_per_kW": 5.6, "conductivity_at_300_K_with_part_of_the_scattering_W_per_m_K": {"the change of mass alone": 11.9, "the change of the bonds alone": 11.6}, "other_conductivities_W_per_m_K": {"at 200 K": {"pure": 21.1, "with_defects": 18.9}, "at 400 K": {"pure": 8.81, "with_defects": 8.4}, "at 600 K": {"pure": 5.85, "with_defects": 5.68}, "with boundaries that limit free paths to 20 nm, at 300 K": {"pure": 3.67, "with_defects": 3.4}, "with boundaries that limit free paths to 100 nm, at 300 K": {"pure": 6.1, "with_defects": 5.61}, "with boundaries that limit free paths to 1000 nm, at 300 K": {"pure": 9.62, "with_defects": 8.91}}, "below_which_half_of_the_heat_is_carried_by_relaxation_times_at_300_K": {"frequency_THz": {"pure": 1.5}, "free_path_nm": {"pure": 130}}, "mean_scattering_rates_of_phonons_at_300_K_per_ns": {"0.5 THz": {"by_the_defects": 0.011, "by_their_mass_alone": 0.004, "by_their_bonds_alone": 0.0074, "in_the_pure_crystal": 4.2}, "1 THz": {"by_the_defects": 0.17, "by_their_mass_alone": 0.062, "by_their_bonds_alone": 0.11, "in_the_pure_crystal": 14}, "1.5 THz": {"by_the_defects": 0.91, "by_their_mass_alone": 0.31, "by_their_bonds_alone": 0.61, "in_the_pure_crystal": 31}, "2 THz": {"by_the_defects": 3.4, "by_their_mass_alone": 1.1, "by_their_bonds_alone": 2.5, "in_the_pure_crystal": 56}, "3 THz": {"by_the_defects": 33, "by_their_mass_alone": 10, "by_their_bonds_alone": 30, "in_the_pure_crystal": 120}, "4 THz": {"by_the_defects": 62, "by_their_mass_alone": 23, "by_their_bonds_alone": 56, "in_the_pure_crystal": 190}}}, "lowest_resonance": {"frequency_THz": 3.9}, "the_guest's_neighbours": [{"to": "6 O", "distance_Å": 1.94, "stretching_constant_eV_per_Å2": 3.4}], "In's_neighbours_in_the_pure_crystal": [{"to": "6 O", "distance_Å": 2.19, "stretching_constant_eV_per_Å2": 4.2}], "principal_stiffnesses_against_moving_that_atom_alone_eV_per_Å2": {"Co": [17.9, 24.9, 24.9], "In in the pure crystal": [9.8, 18.2, 18.2]}}}, "agreement": "At 300 K, 1e20 of these defects per cm³ lower the mean conductivity by 6.4% in r²SCAN, 5.9% in HSE06 and 6.4% in PBEsol. So the methods agree closely on the added resistivity, whose largest value is 1.10 times the smallest. Beside that of the In that it replaces, the guest's mean stiffness is 43% higher in r²SCAN, 51% higher in HSE06 and 47% higher in PBEsol. In every method the change of the bonds alone scatters more than that of mass. The lowest resonance is at 4.0 THz in r²SCAN, 4.7 THz in HSE06 and 3.9 THz in PBEsol.", "structure": {"host": {"cell_in_Å": {"r²SCAN": {"a": 10.176}, "HSE06": {"a": 10.151}, "PBEsol": {"a": 10.17}}, "sites_in_r²SCAN": [["In", "8a", 0.0, 0.0, 0.0], ["In", "24d", 0.2838, 0.0, 0.25], ["O", "48e", 0.0954, 0.1402, 0.6321]], "starting_structure": "a measured one from the Crystallography Open Database"}, "the_guest's_place_in_r²SCAN_as_fractions_of_the_cell": [0.0, 0.0, 0.0], "nearby_atoms_in_r²SCAN_in_Å_from_the_guest_with_x_along_a_and_y_in_the_plane_of_a_and_b": [["Co", 0.0, 0.0, 0.0], ["O", 0.8, -1.26, -1.25], ["O", -1.25, 0.8, -1.26], ["O", -1.26, -1.25, 0.8], ["O", -0.8, 1.26, 1.25], ["O", 1.25, -0.8, 1.26], ["O", 1.26, 1.25, -0.8], ["In", 2.16, 0.04, -2.5], ["In", -2.16, -0.04, 2.5], ["In", -2.5, 2.16, 0.04], ["In", 2.5, -2.16, -0.04], ["In", 0.04, -2.5, 2.16], ["In", -0.04, 2.5, -2.16]]}, "notes": {"on all the methods": ["These values are for this defect alone, spread at random, with no clusters or precipitates. The higher concentrations may be far more than the crystal can dissolve.", "A charged defect comes with free carriers or with other defects that balance its charge, and their own scattering is left out, as is any heat that carriers conduct. For a shallow dopant, the free carriers can scatter more than the dopant does.", "The charge's pull on the ions is included only within the supercell. In 16 tests in r²SCAN, carrying it on to 11 Å by Coulomb's law typically raised the added resistivity by about 10% (from −4 to +21%), so it's probably a little low here, unless other charges screen that pull. The rates at the lowest frequencies typically rose by half, and at most nearly threefold, while some others fell. In 56 more tests it moved the lowest resonance by over 10% in about a tenth, and at most by a factor of two.", "Scattering by the defect's spin, or by its hopping between equivalent distortions, is left out.", "Spin–orbit coupling is left out.", "In r²SCAN, the added resistivity at 1e20 per cm³ changes by 3% without the finest mesh of wavevectors, by relaxation times, and by 17% if the second neighbours' own force constants come from the strain alone. So the change in the bonds reaches far, and some of it probably lies beyond the atoms that were moved.", "The pure crystal's own force constants and scattering rates were calculated once beforehand, in 3,267 core-hours, which the runs below leave out.", "VASP prints its BRMIX warning once in a charged cell's first, rough run, since that starts from neutral atoms' density. That one is harmless."], "on PBEsol": ["Its highest filled level lies only 0.17 eV below the lowest empty one of that spin. The force constants are sensitive to that gap, and phonons may also scatter by exciting the electrons, which is left out."]}, "run_times": ["r²SCAN relaxation in VASP, 4 runs (80 to 160 atoms): 1,670 to 8,411 s each on 32 vCPUs (AMD EPYC, Intel Xeon).", "r²SCAN force constants in VASP, 4 runs (80 to 160 atoms): 4,885 to 10,456 s each on 32 vCPUs (AMD EPYC, Intel Xeon).", "the change in the force constants, and the supercell's stability, 4 runs: 2 to 3 s each on 4 vCPUs (AMD EPYC, Intel Xeon).", "the T-matrix, and the Boltzmann equation in phono3py, 3 runs: 232 to 448 s each on 16 vCPUs (AMD EPYC, Intel Xeon).", "the scattering's phase shifts, for any resonances, 3 runs: 97 to 129 s each on 16 vCPUs (AMD EPYC, Intel Xeon).", "HSE06 relaxation in VASP (80 atoms): 13,441 s on 32 vCPUs (AMD EPYC).", "HSE06 single point, with the orbitals' phases, in VASP (80 atoms): 8,174 s on 32 vCPUs (Intel Xeon).", "HSE06 force constants in VASP, 2 runs (80 atoms): 17,266 to 17,601 s each on 32 vCPUs (AMD EPYC, Intel Xeon).", "PBEsol relaxation in VASP (80 atoms): 1,013 s on 16 vCPUs (Intel Xeon).", "PBEsol force constants in VASP (80 atoms): 2,870 s on 16 vCPUs (Intel Xeon)."]}